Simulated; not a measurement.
{"formula": "Mn0.5Rh0.5Sn2", "space_group": "I4/mcm", "property": "random alloy", "of": {"alloy": "Mn1-xRhxSn2", "x": 0.5}, "method": {"name": "r²SCAN on a special quasirandom cell of 48 atoms, at 0 K and without the entropy of mixing", "program": "The DFT code, and icet 4.0 for the arrangement", "known_error": "We have no test on such alloys, and in our tests on eight alloys of two metals, the mixing energy missed the measured or fitted one by 17 meV per atom on average, and by 48 in Cu–Au."}, "notes": ["In our tests on metals, r²SCAN made strong magnets' moments 14% too large on average, and gave moments to many that have no magnetic order, which can also shift a mixing energy.", "The distances are means over each shared site's 10 nearest atoms.", "The formation energy is relative to antiferromagnetic δ-Mn (lower in r²SCAN than its usual form), fcc Rh and grey Sn.", "r²SCAN puts grey tin, the reference for Sn, about 0.1 eV per atom too far below white tin, the metal (against the real difference in Mehl et al., arXiv:2010.07168). So a metal's formation energy can be about 0.1 eV too high for each Sn atom, as our fit to measured intermetallics also finds, with a wide scatter. That changes its energy above the hull only where elemental Sn is a competing phase."], "structure": {"cell": {"a": 6.623, "c": 5.576}, "sites": [[{"Mn": 0.5, "Rh": 0.5}, "4a", 0, 0, 0.25], ["Sn", "8h", 0.1618, 0.6618, 0]], "relaxed_in": "r²SCAN", "starting_structure": "one between the relaxed MnSn2 and RhSn2, both begun in the structure of MnSn2, which is a measured one from the Crystallography Open Database"}, "values": {"mixing_energy_meV_per_atom": 10.4, "interaction_parameter_eV_per_shared_site": 0.125, "formation_energy_eV_per_atom": -0.16, "net_spin_moment_μB_per_atom": null, "mean_sizes_of_spin_moments_in_atomic_spheres_μB": {"Mn": 3.59, "Rh": 0.13}, "density_g_per_cm3": 8.59, "volume_Å3_per_atom": 20.38, "volume_above_vegards_law_percent": 0.0, "mean_nearest_neighbour_distances_Å": {"Mn–Mn": 2.73, "Mn–Rh": 2.74, "Mn–Sn": 2.87, "Rh–Rh": 2.95, "Rh–Sn": 2.83}}, "ground_state": {"method": "r²SCAN", "program": "dft", "energy_above_hull_meV_per_atom": 61}, "notes_on_the_results": {"notes": ["Among measured and predicted phases the hull is of RhSn2 (Fm-3m), Mn3Sn2 (Pnma) and Sn, and lies 51 meV per atom below the end members in this structure, from which the mixing energy is taken.", "The mixing energy takes the end members on the cell's own k-points, and would be 9.6 meV per atom with them on their usual meshes. In our tests on small cells of metals, the k-points left errors of up to 4 meV per atom in the mixing energy.", "The cell's spins were started in the antiferromagnetic order that was found for MnSn2. No other start was tried, so a lower state may exist, and a real alloy's spins may be disordered. The mixing energy is taken from each end member's own lowest state, which for RhSn2 has no moments.", "The cell's net moment of 0.15 μB per atom doesn't count as a value, since it depends on how this one arrangement shares the atoms between the two directions of spin.", "The structure is the supercell's average, in MnSn2's symmetry, and the atoms lie up to 0.20 Å from its sites. A learned potential took the relaxation's first steps, and DFT finished it."]}, "run_times": {"this_property": ["r²SCAN single point, 11 runs (spin-polarised): from 10 s (6 atoms, 7×7×7 k-mesh, light settings) to 30 s (12 atoms, 160 k-points, light settings) on 4 vCPUs (Intel Xeon), summing to 3.6 min.", "r²SCAN single point, 6 runs (spin-polarised): from 7 s (12 atoms, 180 k-points, light settings) to 18 s (12 atoms, 384 k-points) on 16 vCPUs, summing to 65 s.", "r²SCAN relaxation, 7 runs (spin-polarised): from 7 s (6 atoms, 7×7×7 k-mesh, 7 steps) to 25 s (24 atoms, 192 k-points, 5 steps) on 16 vCPUs (AMD EPYC), summing to 85 s.", "r²SCAN single point with band energies (24 atoms, 192 k-points, bands at 66 k-points, spin-polarised): 33 s on 16 vCPUs (AMD EPYC).", "r²SCAN single point with density of states (24 atoms, 75 k-points, 600-point k-mesh for the density of states, spin-polarised): 40 s on 16 vCPUs (Intel Xeon).", "r²SCAN+SOC single point with density of states (24 atoms, 75 k-points, 600-point k-mesh for the density of states): 13 min on 16 vCPUs (AMD EPYC).", "The learned potential PET-MAD, first guess at the structure, which DFT may not use (6 atoms): 11 s on 4 vCPUs (Intel Xeon).", "r²SCAN single point, 10 runs: from 6 s (6 atoms, 360 k-points, light settings) to 48 s (6 atoms, 960 k-points) on 4 vCPUs (AMD EPYC), summing to 2.3 min.", "r²SCAN single point, 4 runs (spin-polarised): from 7 s (12 atoms, 180 k-points, light settings) to 5.4 min (48 atoms, 120 k-points) on 16 vCPUs (AMD EPYC), summing to 7.3 min.", "r²SCAN relaxation (6 atoms, 7×7×7 k-mesh, 4 steps): 10 s on 4 vCPUs (AMD EPYC).", "r²SCAN relaxation, 2 runs: 5 s (6 atoms, 9×9×9 k-mesh, 4 steps) and 6.3 min (48 atoms, 48 k-points, spin-polarised, 6 steps) on 16 vCPUs (AMD EPYC).", "r²SCAN single point with band energies (6 atoms, 360 k-points, bands at 163 k-points): 14 s on 4 vCPUs (AMD EPYC).", "The learned potential PET-OMat, relaxations of the shaken end members, with the choice of their supercell (48 atoms): 22 s on 4 vCPUs (AMD EPYC).", "icet and the learned potential PET-OMat, search for a special quasirandom structure, and its relaxation to start DFT from (48 atoms): 27 s on 4 vCPUs (AMD EPYC).", "Together these used 8.6 vCPU-hours.", "Of these, the runs added for a random alloy's supercell (methods run: r²SCAN, a learned potential) used 5.0 vCPU-hours.", "A calculation may also rest on runs that weren't added for it.", "Its runs, timed or not, include those on its pure end members."]}}